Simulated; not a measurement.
{"formula": "MgCu6Ga6", "space_group": "Immm", "property": "Bader charges", "method": {"name": "r²SCAN, with Bader's analysis of the density", "program": "our DFT code", "known_error": "In our tests on over 100 crystals, our DFT code's and VASP's mean charges of an element differed by 0.01 e in the median, and by about 0.3 e at most, in perchlorates, where our DFT code's match a calculation with all the electrons."}, "notes": ["Sites are numbered by element in the order of the structure's list, and are given only where an element's atoms differ by 0.05 e or more.", "A Bader charge is not an oxidation state: in a salt it's usually smaller, and in an alloy it also counts how the atoms share the space.", "Our own script averages the atoms' charges, and gives any maximum of the density on a bond between two like atoms of a non-metal or metalloid to those atoms.", "Electrons between the atoms, as in an electride, count as an atom's unless the density has a maximum there."], "structure": {"cell": {"a": 5.051, "b": 8.316, "c": 8.705}, "sites": [["Mg", "2a", 0, 0, 0], ["Cu", "4h", 0, 0.2582, 0.5], ["Cu", "8k", 0.25, 0.25, 0.25], ["Ga", "4g", 0, 0.3479, 0], ["Ga", "4i", 0, 0, 0.3425], ["Ga", "4j", 0.5, 0, 0.1786]], "relaxed_in": "r²SCAN", "starting_structure": "a calculated one from the Alexandria database"}, "values": {"mean_charges_e": {"Mg": 1.63, "Cu": -0.25, "Ga": -0.02}, "charges_of_unlike_sites_e": {"Ga1": -0.04, "Ga2": 0.07, "Ga3": -0.1}, "mean_basin_volumes_Å3": {"Mg": 6.4, "Cu": 13.3, "Ga": 16.1}}, "ground_state": {"method": "r²SCAN", "program": "our DFT code", "energy_above_hull_meV_per_atom": 25, "magnetic_order": "none"}, "run_times": {"this_property": ["Our DFT code, r²SCAN single point with Bader charges (13 atoms, 500 k-points): 15 s on 16 vCPUs (AMD EPYC)."]}}